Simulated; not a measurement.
{"formula": "NaAgBiBr5", "space_group": "C2/c", "property": "orbital make-up of the electronic states", "method": {"name": "r²SCAN+rVV10, with Löwdin's projections of the states", "program": "our DFT code", "known_error": "In our tests on 61 crystals, our DFT code and VASP agreed within 0.05 eV on a centre and 1 point on a share nine times in ten, but another choice of orbitals often changes a share by 10 to 60% of itself, and typically moves a centre by 0.1 eV, or by 0.3 for an early metal's d and 0.7 for a metal's p."}, "notes": ["Our DFT code projects the states on free atoms' orbitals, made orthogonal by Löwdin's method, and our own script averages over energy, so counts and shares are approximate.", "A shell's centre is the mean energy of the middle 80% of its filled states, over all its element's atoms, and its marks are the means around their 10% and 90% points. Its count includes its share of the bonds, so a formally empty shell has one too.", "Energies are from the valence-band top, and states are counted down to −12 eV, or −17 for Bi 6s, Bi 6p and Br 4p. A shell may have gaps between its marks, so its centre is a mean and needn't be a level. Weight in a distant band can pull a mark far out, and the centre too.", "The shares of the highest filled and the lowest empty state are means over any states that are degenerate with them. Those within 0.3 eV can differ, since a flatter band nearby can outweigh that state.", "The rest of the states lies in shells that aren't named, such as most elements' outer s, or in no orbital, as between the atoms. Most metals' empty p shells aren't projected on, so their neighbours' counts and shares take in part of that weight.", "These states are calculated without spin–orbit coupling, which would split Bi 6p and Br 4p.", "The remaining notes are on the crystal's structure and ground state.", "r²SCAN+rVV10 puts Cu's and Ag's filled d levels too high, so such a compound's gap is typically 1 to 2 eV too narrow, and can close.", "With spin–orbit coupling a gap in r²SCAN+rVV10 is usually too narrow, so it needn't be nearer the real one than the gap without."], "values": {"filled_shells": {"Ag 4d": {"electrons_per_atom": 9.9, "centre_eV": -1.88, "lower_mark_eV": -3.1, "upper_mark_eV": -0.4}, "Bi 6s": {"electrons_per_atom": 2.0, "centre_eV": -9.7, "lower_mark_eV": -12.9, "upper_mark_eV": -3.2}, "Bi 6p": {"electrons_per_atom": 2.0, "centre_eV": null, "lower_mark_eV": null, "upper_mark_eV": -2.1}, "Br 4p": {"electrons_per_atom": 5.5, "centre_eV": -1.88, "lower_mark_eV": -3.5, "upper_mark_eV": -0.5}}, "shares_within_0.3_eV_of_the_valence_band_top_percent": {"Br 4p": 65, "Ag 4d": 29, "Bi 6s": 4, "the rest": 1}, "shares_within_0.3_eV_of_the_conduction_band_bottom_percent": {"Bi 6p": 65, "Br 4p": 22, "the rest": 13}, "shares_of_the_highest_filled_state_percent": {"Br 4p": 64, "Ag 4d": 29, "Bi 6s": 6, "the rest": 1}, "shares_of_the_lowest_empty_state_percent": {"Bi 6p": 67, "Br 4p": 20, "the rest": 12}}, "structure": {"cell": {"a": 7.561, "b": 13.496, "c": 10.212, "beta": 106.51}, "sites": [["Na", "4e", 0, 0.4633, 0.25], ["Ag", "4e", 0, 0.725, 0.25], ["Bi", "4a", 0, 0, 0], ["Br", "4e", 0, 0.0977, 0.25], ["Br", "8f", 0.1565, 0.3956, 0.9687], ["Br", "8f", 0.207, 0.1662, 0.6335]], "relaxed_in": "r²SCAN+rVV10", "starting_structure": "a calculated one from the Alexandria database"}, "ground_state": {"method": "r²SCAN+rVV10", "program": "our DFT code", "energy_above_hull_meV_per_atom": 51, "magnetic_order": "none"}, "notes_on_the_results": {"notes": ["Part of Bi 6p lies far down, among the s bands, which pull its lower mark down to −12.6 eV, and can pull its centre too, which comes out at −4.22 eV, so neither is given as a value."]}, "run_times": {"this_property": ["Our DFT code, r²SCAN+rVV10 single point with density of states (16 atoms, 48 k-points, 486-point k-mesh for the density of states): 74 s on 16 vCPUs (Intel Xeon)."]}}